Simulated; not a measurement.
{"formula": "Cd3BeTe4", "space_group": "I-42m", "property": "point defect", "of": {"defect": "In on Cd's site", "site": ["Cd", "4d", 0, 0.5, 0.25]}, "method": {"name": "DD-RSH-CAM supercell at one k-point, with the atoms held where r²SCAN+rVV10 left them after a search in PBEsol, and corrected for its size", "program": "VASP 6.6.1, with our DFT code for the band gap and the permittivities, and pydefect 0.10.1 for the correction", "known_error": "Seventeen donors' levels were 0.19 eV from measured ones on average, but the six deeper than 0.1 eV were 0.4 off and the worst 1.7."}, "notes": ["Charges from +1 to −3 were calculated, in a supercell of 48 atoms whose images lie 11.8 Å apart. There, at one mean-value k-point, away from Γ, VASP relaxed 19 defect structures with PBEsol, and then, with r²SCAN+rVV10, the best at each charge that the defect held. A relaxation stops, often at its first step in the second functional, once it is predicted to gain under 4 meV more in the first or 8 meV in the second, and that gain is counted. One that runs out of steps may have up to 50 meV left. The size correction (after Kumagai and Oba) uses a static permittivity of 10.1 to 10.4 by axis. Of two sites it is on the one that is lowest at a charge of +1, by 0.08 eV in PBEsol. Its other charges were started only there, and on another site its levels may differ.", "Only the nearest neighbours are listed, so longer bonds may be left out.", "The remaining notes are on the crystal's structure and ground state.", "The gap in r²SCAN+rVV10 is typically 20 to 30% too narrow, by our tests.", "With spin–orbit coupling a gap in r²SCAN+rVV10 is usually too narrow, so it needn't be nearer the real one than the gap without."], "caution": "Some of these results are doubtful; see the notes after them.", "values": {"host_band_gap_eV": 2.42, "stable_charges": null, "transition_levels": [{"charges": "+1/-1", "above_valence_band_eV": null, "below_conduction_band_eV": null}]}, "structure": {"cell": {"a": 6.305, "c": 12.496}, "sites": [["Cd", "2a", 0, 0, 0], ["Cd", "4d", 0, 0.5, 0.25], ["Be", "2b", 0, 0, 0.5], ["Te", "8i", 0.2248, 0.2248, 0.3857]], "relaxed_in": "r²SCAN+rVV10", "starting_structure": "a calculated one from the Alexandria database"}, "ground_state": {"method": "r²SCAN+rVV10", "program": "our DFT code", "energy_above_hull_meV_per_atom": 15, "magnetic_order": "none"}, "notes_on_the_results": {"notes": ["VASP then ran DD-RSH-CAM on five of the defect's structures and on the perfect cell, with the atoms held. Those are the states that were stable in r²SCAN or might become so, and the hybrid hasn't tested any other charge. The valence-band top is the perfect cell's highest level, moved by r²SCAN's step from its k-point to the true top, and the gap of 2.4 eV is DD-RSH-CAM's by our DFT code. These values leave out spin–orbit coupling, which narrows the ground state's gap by 0.27 eV. DD-RSH-CAM's share of exact exchange falls from 100% at short range to 13% at long range, which is the inverse of the crystal's electronic permittivity, and is half way between at 0.4 Å.", "As the Fermi level rises through the gap, the defect's charge seems to go from +1 to −1. (+1/−1) isn't settled: at a charge of 0, the study in r²SCAN, with self-interaction taken out, traps its electron, and the hybrid binds it less than that study does, and by under 0.6 eV if at all, on a structure from that study. Whatever that state's energy, the charges +1 and −1 cross 2.11 eV above the valence-band top and 0.31 eV below the conduction-band bottom, so the donor level is at least that deep. The charge of −1 may not be stable at all, since the state at a charge of 0 may lie lower.", "Counting from the valence-band top, the study from r²SCAN+rVV10's energies, in HSE06's gap of 2.1 eV, has (+1/0) at 1.74 eV; (0/−1) at 1.87 eV. That puts (+1/0) 0.33 eV and (0/−1) 0.19 eV below HSE06's conduction-band bottom. That study's energy at a charge of 0 isn't plain r²SCAN's, whose self-interaction tends to spread a carrier. The trapped electron's energy is taken from its orbital, as calculated in the same structure without that carrier. Not all of that study's levels are settled.", "At a charge of +1, it has 4 Te at 2.79 Å, where Cd had 4 Te at 2.81 Å. At a charge of −1, it has 3 Te at 2.93 to 2.99 Å, 2 Cd at 3.05 to 3.18 Å and 1 Be at 3.39 Å, where Cd had 4 Te at 2.81 Å (of which 1 Te is now 4.22 Å away), and lies 1.8 Å off the site.", "With self-interaction taken out, the study in r²SCAN traps an electron 0.33 eV from the conduction-band bottom, at a charge of 0. Methods can differ by half an eV or more on such a carrier, even on one structure.", "These further numbers aren't settled. A state at a charge of 0 isn't counted, since a carrier is bound less than in r²SCAN with its self-interaction taken out. If it is counted, then by DD-RSH-CAM's own states, at +1, 0, −1 and −3, the metastable (+1/0) lies 0.25 eV below the conduction-band bottom."]}, "run_times": {"this_property": ["Our DFT code, r²SCAN DFPT permittivity and Born charges with their ground state (8 atoms, 75 k-points, 6×6×6 k-mesh for the density and further k-points of its own for the field's response): 26 s on 16 vCPUs (AMD EPYC).", "Our DFT code, RPA@r²SCAN dielectric matrix at one q-point with its ground state (8 atoms, 4 k-points, 1,036 empty bands, 150 eV screening cutoff): 32 s on 16 vCPUs (AMD EPYC).", "Our DFT code, DD-RSH-CAM single point (8 atoms, 75 k-points): 87 s on 16 vCPUs (AMD EPYC).", "Our DFT code, DD-RSH-CAM's screened stand-in single point with band energies (8 atoms, 75 k-points, bands at 2 k-points): 88 s on 16 vCPUs (AMD EPYC).", "Our DFT code, r²SCAN single point, 2 runs (8 atoms): 8 s (36 k-points) and 11 s (147 k-points) on 4 vCPUs (AMD EPYC).", "Our DFT code, r²SCAN single point with band energies, 2 runs (8 atoms, 36 k-points): 7 s (bands at 3 k-points) and 16 s (bands at 39 k-points) on 4 vCPUs (AMD EPYC).", "Our DFT code, HSE06 single point with band energies (8 atoms, 75 k-points, bands at 2 k-points): 69 s on 16 vCPUs (AMD EPYC).", "Our DFT code, r²SCAN single point with band energies (8 atoms, 75 k-points, bands at 4 k-points): 9 s on 4 vCPUs (AMD EPYC).", "Our DFT code, r²SCAN DFPT Γ-point phonons, permittivity and Born charges with their ground state (8 atoms, 75 k-points, 6×6×6 k-mesh for the density and further k-points of its own for the field's response): 51 s on 16 vCPUs (AMD EPYC).", "pydefect, finite-size charge corrections, 29 runs: 2 to 3 s each on 4 vCPUs, summing to 62 s.", "Its runs, timed or not, include those on the perfect crystal, and the semilocal search for the defect's structures."]}}